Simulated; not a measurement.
{"material": "amorphous SiO₂/largely crystalline HfO₂ with an oxide layer of 75% Tb and 25% Y", "family": "dipole layers between amorphous silica and largely crystalline hafnia", "design": {"dopant": "Tb", "codopant": "Y", "share": 25}, "added_cations_1e14_per_cm2": {"Tb": 5.44, "Y": 1.81}, "method": "Learned potentials made this structure. NEP89 quenched the two films, and PET-MAD relaxed them, and then, with every mass set to 25 u, melted the middle of the stack at 5000 K, held it at 3200 K for 4.5 ps, cooled it to 1400 K in 9 ps and then to 100 K, and relaxed it. r²SCAN in our DFT code at 500 eV (PAW, Γ point, dipole correction) then relaxed it for up to 12 steps, towards 0.12 eV/Å. Atoms tagged 0 stayed where the potentials put them, and those tagged 2 moved as one body. The undoped stacks' and crystalline oxides' values were calculated beforehand in our DFT code, with the same PAW files. A threshold shift is the vacuum step of a blank, which is the same stack with a layer of HfO₂, less this stack's. The learned potential is poor for open 4f shells, so it melted Y in place of Tb, and only the DFT relaxation tells the two apart. There Tb is trivalent, with its 4f electrons held in the core, so their levels are left out of the gap.", "check_against_measurements": "This method missed its check: for six elements, differences between mean shifts were 0.32 V off, where 0.25 was allowed and predicting no change gives 0.44. That supports a large change's direction, and not its size. The other quantities are unchecked. No measured shift was compared for Tb. Measured with Y alone, in other stacks: −0.14 V for 0.1 nm of its oxide, and −0.22 V for 0.7 nm (Zheng et al., IEEE Transactions on Electron Devices, 2022).", "limits": "There is no silicon channel, gate metal or fixed charge, and the layer was put at the interface by hand. The potentials have no explicit long-range electrostatics. PET-MAD's energies favour large dipoles more than r²SCAN's do, so it probably exaggerates differences between layers. The slab's free faces can set its gap. The melt's height is fixed by an assumed volume for each oxide, which the added thickness mostly repeats.", "note": "This is one small glass. Its step scatters from glass to glass by 0.6 to 1.2 V, depending on the layer, so only the mean of many is a prediction. A state's shares are as our DFT code divides it among the atoms, and another division would give other shares.", "caution": "Some of these results are doubtful; see the notes after them.", "zero_of_the_shifts": "The blank only adds HfO₂ to HfO₂, which should shift nothing, yet its vacuum step lies 0.26 ± 0.05 V from that of the stack with no layer, for an unknown cause. So the zero of these shifts is unsure by about that much, and those from the blank were mostly more negative than the measured ones.", "threshold_shift_of_all_cells_V": {"mean": -0.45, "standard_error": 0.07, "cells": 126, "mean_from_the_stack_with_no_layer": -0.193}, "r2SCAN": {"vacuum_step_hafnia_less_silica_eV": -0.845, "slab_gap_eV": 3.927, "highest_filled_state_shares": {"O": 0.94, "Si": 0.0, "Hf": 0.03, "Tb": 0.02, "Y": 0.0}, "lowest_empty_state_shares": {"O": 0.4, "Si": 0.0, "Hf": 0.6, "Tb": 0.0, "Y": 0.0}, "threshold_shift_V": 0.078, "largest_force_left_eV_per_angstrom": 0.097, "dopants": {"Tb": {"effective_coordination_number": 5.34, "oxygen_bond_angstrom": 2.283, "share_of_its_oxygens_on_Si": 0.75, "share_of_its_oxygens_on_Hf": 0.25}, "Y": {"effective_coordination_number": 5.44, "oxygen_bond_angstrom": 2.276, "share_of_its_oxygens_on_Si": 0.55, "share_of_its_oxygens_on_Hf": 0.36}}, "Si_O_Si_bridges": 38, "oxygens_on_one_Si": 19, "O_O_bonds": 0}, "structure_from_the_learned_potentials": {"cell_angstrom": [10.5, 10.5, 29.0], "elements": "O Si Si O O Si Si O O Si O O O O O O Si Si O O O O O Si O O O O O Si O O Si Si Si O O O O O Si O Si O O Si O Si O O O O O O Si Si Si O Si O Si O O O O O Si Si Si O O O O O Hf O O O O O Hf O Hf O Hf O O O O Hf O O O O O Hf O Hf Hf O Hf O O Hf Hf O O O O Hf O O Hf O O Hf Hf O Hf Hf O Hf Hf O O O Hf O O O O Hf O Hf O O Hf Hf O O O O O O O O O Tb Y O Tb Tb O O Tb O O O Y O O Tb Tb O", "tags": "10001001011011011111001100001111101001110010110010011001110010110010011122221221212122121122222112222121121211221221121211111121211221122211111111111111111111111111", "positions_angstrom": [[0.252, 9.342, 13.235], [0.858, 0.258, 6.463], [0.683, 7.931, 6.115], [0.767, 7.976, 7.745], [6.084, 3.704, 11.726], [5.648, 7.048, 6.369], [1.409, 3.101, 6.528], [2.716, 8.55, 12.404], [6.904, 7.275, 5.317], [1.844, 9.582, 13.349], [9.196, 6.805, 18.566], [8.52, 2.298, 7.99], [9.968, 3.766, 9.413], [3.557, 1.438, 10.869], [2.857, 6.079, 7.835], [8.928, 6.413, 14.322], [4.814, 6.354, 15.444], [2.498, 2.025, 11.908], [8.512, 7.704, 10.918], [1.826, 8.94, 10.073], [10.346, 3.455, 6.27], [1.143, 9.414, 5.581], [3.169, 1.214, 19.672], [8.396, 9.197, 10.314], [4.306, 6.373, 5.714], [8.108, 4.556, 6.769], [7.948, 8.412, 7.402], [8.141, 2.042, 5.517], [6.087, 0.997, 10.678], [8.585, 2.91, 9.488], [8.556, 5.138, 11.616], [6.903, 2.773, 14.315], [3.136, 8.412, 10.858], [8.178, 8.204, 5.781], [4.751, 0.364, 11.195], [1.36, 10.481, 7.986], [1.685, 6.778, 5.587], [1.884, 0.656, 12.667], [4.358, 9.404, 10.543], [6.38, 6.063, 10.553], [8.206, 0.493, 6.071], [6.148, 6.028, 7.518], [5.819, 4.528, 10.411], [6.993, 0.261, 7.166], [4.598, 5.087, 16.487], [9.856, 5.346, 15.096], [1.627, 2.932, 8.115], [8.802, 3.104, 6.594], [9.894, 9.557, 9.588], [5.395, 8.51, 7.099], [6.852, 3.969, 9.02], [8.572, 2.087, 10.815], [1.822, 4.832, 9.915], [9.749, 0.4, 6.585], [2.838, 5.842, 6.241], [1.052, 3.464, 9.564], [8.046, 6.21, 10.586], [4.389, 4.611, 9.644], [6.639, 9.308, 7.834], [1.596, 1.596, 5.895], [10.056, 2.459, 14.898], [2.412, 4.269, 5.955], [3.402, 6.918, 10.323], [7.021, 9.331, 9.42], [9.667, 7.594, 5.592], [8.064, 9.692, 5.076], [3.139, 5.625, 9.394], [0.899, 9.18, 8.836], [7.376, 5.182, 8.086], [8.425, 5.991, 8.99], [9.49, 3.927, 14.311], [1.205, 2.395, 10.841], [4.612, 6.572, 22.113], [4.282, 8.322, 23.924], [3.133, 10.072, 23.498], [7.09, 4.822, 23.877], [8.474, 4.663, 19.585], [9.535, 8.325, 23.921], [7.133, 10.075, 21.918], [0.492, 10.154, 18.224], [0.469, 1.322, 22.391], [4.729, 7.87, 16.227], [5.726, 4.821, 22.399], [3.35, 6.31, 14.715], [3.136, 3.072, 23.495], [1.838, 4.827, 23.874], [4.898, 0.984, 16.342], [7.139, 6.566, 21.916], [6.266, 2.835, 18.077], [7.314, 10.282, 19.743], [4.609, 3.072, 22.105], [4.608, 10.075, 22.113], [9.86, 6.576, 22.108], [1.837, 1.322, 23.864], [9.534, 4.827, 23.924], [1.879, 10.059, 19.712], [3.272, 9.261, 18.52], [8.389, 6.572, 23.501], [5.724, 1.324, 22.402], [9.532, 1.318, 23.919], [8.388, 3.073, 23.506], [8.423, 0.069, 17.936], [1.884, 3.076, 21.911], [2.115, 3.022, 19.724], [4.7, 4.906, 18.55], [7.139, 3.073, 21.92], [3.742, 6.711, 18.722], [9.86, 3.076, 22.116], [0.599, 3.123, 18.318], [9.985, 1.363, 18.365], [9.854, 10.072, 22.103], [7.093, 8.322, 23.87], [10.126, 5.031, 18.367], [1.884, 10.069, 21.91], [1.888, 6.572, 21.911], [7.22, 3.13, 19.857], [7.55, 6.696, 19.779], [4.278, 1.327, 23.923], [5.028, 8.25, 18.336], [3.136, 6.571, 23.499], [0.707, 4.898, 20.251], [4.728, 1.417, 18.333], [2.051, 6.444, 19.812], [6.03, 6.198, 14.435], [1.12, 2.648, 15.148], [7.907, 8.434, 16.464], [0.475, 4.826, 22.396], [1.245, 6.248, 17.961], [1.841, 8.324, 23.868], [8.546, 1.599, 19.815], [1.095, 8.247, 20.257], [8.387, 10.072, 23.5], [7.09, 1.326, 23.878], [9.325, 8.654, 17.712], [5.923, 8.294, 20.236], [4.28, 4.818, 23.918], [0.473, 8.326, 22.393], [5.722, 8.323, 22.399], [3.225, 4.719, 20.042], [5.91, 1.399, 20.249], [5.935, 4.742, 20.243], [6.248, 6.499, 18.309], [8.402, 8.634, 19.773], [0.701, 1.329, 20.215], [9.52, 1.463, 13.709], [2.58, 9.423, 14.773], [7.061, 10.366, 14.556], [2.617, 4.13, 14.824], [7.141, 1.532, 16.012], [0.95, 5.643, 15.087], [10.206, 0.682, 11.861], [7.028, 1.341, 12.588], [2.835, 3.216, 12.88], [5.879, 10.125, 18.334], [8.841, 8.607, 14.555], [10.496, 8.39, 16.064], [9.366, 4.96, 16.581], [8.348, 10.077, 11.676], [7.355, 4.749, 13.45], [9.366, 1.98, 16.344], [4.904, 0.222, 12.832], [1.942, 7.488, 16.053], [4.882, 9.866, 14.876], [3.592, 3.153, 18.168]]}, "structure_after_r2SCAN": {"cell_angstrom": [10.5, 10.5, 29.0], "elements": "O Si Si O O Si Si O O Si O O O O O O Si Si O O O O O Si O O O O O Si O O Si Si Si O O O O O Si O Si O O Si O Si O O O O O O Si Si Si O Si O Si O O O O O Si Si Si O O O O O Hf O O O O O Hf O Hf O Hf O O O O Hf O O O O O Hf O Hf Hf O Hf O O Hf Hf O O O O Hf O O Hf O O Hf Hf O Hf Hf O Hf Hf O O O Hf O O O O Hf O Hf O O Hf Hf O O O O O O O O O Tb Y O Tb Tb O O Tb O O O Y O O Tb Tb O", "tags": "10001001011011011111001100001111101001110010110010011001110010110010011122221221212122121122222112222121121211221221121211111121211221122211111111111111111111111111", "positions_angstrom": [[0.368, 9.328, 12.78], [0.858, 0.258, 6.463], [0.683, 7.931, 6.115], [0.767, 7.976, 7.745], [6.045, 3.664, 11.648], [5.648, 7.048, 6.369], [1.409, 3.101, 6.528], [3.006, 8.744, 12.252], [6.904, 7.275, 5.317], [1.904, 9.689, 13.055], [9.304, 6.952, 18.012], [8.52, 2.298, 7.99], [9.944, 3.848, 9.308], [3.492, 1.532, 10.441], [2.857, 6.079, 7.835], [9.043, 6.445, 13.746], [4.867, 6.523, 14.848], [2.571, 2.085, 11.636], [8.524, 7.653, 10.952], [1.82, 8.909, 10.064], [10.346, 3.455, 6.27], [1.143, 9.414, 5.581], [3.232, 1.448, 19.125], [8.402, 9.133, 10.291], [4.306, 6.373, 5.714], [8.108, 4.556, 6.769], [7.948, 8.412, 7.402], [8.141, 2.042, 5.517], [6.101, 1.144, 10.203], [8.562, 2.991, 9.458], [8.539, 4.95, 11.34], [7.043, 2.778, 14.07], [3.256, 8.502, 10.68], [8.178, 8.204, 5.781], [4.759, 0.532, 10.721], [1.36, 10.481, 7.986], [1.685, 6.778, 5.587], [1.957, 0.737, 12.395], [4.36, 9.531, 10.134], [6.378, 6.061, 10.513], [8.206, 0.493, 6.071], [6.148, 6.028, 7.518], [5.794, 4.532, 10.366], [6.993, 0.261, 7.166], [4.657, 5.249, 15.892], [9.981, 5.408, 14.538], [1.627, 2.932, 8.115], [8.802, 3.104, 6.594], [9.888, 9.524, 9.562], [5.395, 8.51, 7.099], [6.852, 3.969, 9.02], [8.612, 2.09, 10.729], [1.795, 4.922, 9.888], [9.749, 0.4, 6.585], [2.838, 5.842, 6.241], [1.019, 3.564, 9.501], [8.045, 6.187, 10.509], [4.371, 4.615, 9.605], [6.639, 9.308, 7.834], [1.596, 1.596, 5.895], [10.151, 2.529, 14.512], [2.412, 4.269, 5.955], [3.5, 6.973, 10.25], [7.024, 9.245, 9.421], [9.667, 7.594, 5.592], [8.064, 9.692, 5.076], [3.147, 5.66, 9.382], [0.899, 9.18, 8.836], [7.376, 5.182, 8.086], [8.416, 6.064, 8.915], [9.637, 3.956, 13.814], [1.176, 2.495, 10.748], [4.709, 6.756, 21.485], [4.379, 8.505, 23.296], [3.23, 10.256, 22.87], [7.188, 5.006, 23.25], [8.548, 4.805, 18.97], [9.632, 8.509, 23.293], [7.23, 10.259, 21.29], [0.621, 10.318, 17.609], [0.566, 1.506, 21.764], [4.766, 8.016, 15.636], [5.823, 5.005, 21.772], [3.42, 6.421, 14.113], [3.233, 3.255, 22.868], [1.935, 5.011, 23.246], [4.843, 1.162, 15.779], [7.236, 6.75, 21.288], [6.285, 2.985, 17.495], [7.407, 10.441, 19.13], [4.706, 3.256, 21.477], [4.705, 10.258, 21.486], [9.958, 6.759, 21.48], [1.934, 1.506, 23.236], [9.631, 5.011, 23.297], [1.986, 10.254, 19.102], [3.473, 9.572, 17.961], [8.486, 6.756, 22.873], [5.821, 1.508, 21.775], [9.629, 1.502, 23.292], [8.485, 3.257, 22.878], [8.562, 0.198, 17.365], [1.981, 3.26, 21.284], [2.192, 3.234, 19.116], [4.778, 5.099, 17.947], [7.236, 3.256, 21.292], [3.81, 6.944, 18.081], [9.957, 3.26, 21.488], [0.687, 3.294, 17.73], [10.094, 1.519, 17.819], [9.951, 10.256, 21.475], [7.19, 8.506, 23.242], [10.19, 5.165, 17.778], [1.981, 10.253, 21.283], [1.985, 6.755, 21.284], [7.277, 3.284, 19.233], [7.629, 6.836, 19.159], [4.375, 1.51, 23.296], [5.155, 8.452, 17.708], [3.233, 6.755, 22.871], [0.807, 5.074, 19.643], [4.736, 1.573, 17.748], [2.142, 6.627, 19.197], [6.143, 6.392, 13.918], [1.218, 2.696, 14.761], [7.954, 8.548, 15.953], [0.572, 5.01, 21.769], [1.32, 6.372, 17.375], [1.938, 8.508, 23.24], [8.609, 1.768, 19.217], [1.208, 8.434, 19.617], [8.484, 10.255, 22.872], [7.187, 1.51, 23.251], [9.429, 8.781, 17.124], [5.998, 8.498, 19.599], [4.378, 5.002, 23.291], [0.57, 8.51, 21.765], [5.819, 8.507, 21.772], [3.329, 4.923, 19.424], [5.982, 1.541, 19.636], [6.031, 4.936, 19.621], [6.324, 6.667, 17.69], [8.468, 8.781, 19.18], [0.785, 1.504, 19.613], [9.609, 1.403, 13.468], [2.51, 9.597, 14.529], [6.996, 10.402, 14.113], [2.775, 4.177, 14.514], [7.232, 1.405, 15.68], [1.067, 5.682, 14.586], [10.261, 0.709, 11.58], [6.999, 1.406, 12.294], [3.056, 3.244, 12.579], [6.046, 10.339, 17.625], [8.815, 8.637, 13.96], [10.521, 8.423, 15.473], [9.392, 5.114, 16.008], [8.345, 10.048, 11.617], [7.393, 4.731, 13.256], [9.404, 2.191, 15.948], [4.888, 0.432, 12.36], [2.005, 7.552, 15.528], [4.81, 10.019, 14.369], [3.629, 3.349, 17.53]]}, "notes_on_the_results": {"known_limit": "Where our DFT code holds a lanthanide's 4f shell in the core, it uses pslibrary's PAW files with an added f projector. That projector was set by agreement with VASP, so a repeat in VASP isn't wholly independent. "}, "run_times": ["melt and quench of 2 cells with the learned potential PET-MAD, 64 runs (164 atoms): 2,499 to 4,549 s each on 4 vCPUs (AMD EPYC, Intel Xeon).", "r²SCAN relaxation in our DFT code, 127 runs (164 atoms): 147 to 1,082 s each on 16 vCPUs (AMD EPYC, Intel Xeon).", "HSE06 single point in our DFT code, 4 runs (164 atoms): 562 to 1,181 s each on 16 vCPUs (AMD EPYC, Intel Xeon)."]}